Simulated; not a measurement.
{"formula": "RbEuBi", "space_group": "P4/nmm", "property": "electric field gradients and quadrupole couplings", "method": {"name": "r²SCAN+rVV10", "program": "dft", "known_error": "In our tests on 74 crystals, none a known magnet or with a U, 83 quadrupole couplings lay typically 10% from the measured ones, but small ones can be far off, and in four salts with nearly degenerate d orbitals Fe's Mössbauer splittings were mostly 1.6 to 3 times too large."}, "notes": ["The gradients are for atoms at rest. Vzz is the tensor's principal value of largest size. A coupling is the size of eQVzz/h, for the isotope's tabulated quadrupole moment Q (Stone, IAEA, INDC(NDS)-0833, 2021, and for Bi arXiv:2503.19488). The gradients are calculated with harder PAW data than usual, which can change the gradients at elements other than Bi by about a tenth.", "Spin–orbit coupling is left out, which can move the gradients at and beside Eu and Bi. In our tests it moved some heavy elements' by next to nothing, and Bi's in Bi₂Se₃ by over half.", "We haven't compared a gradient at Eu with measurement, so the known error doesn't cover it.", "The gradients are those of the magnetic state, whose order, uneven filling of the orbitals or slight distortion can give a site a gradient or an asymmetry that the structure's symmetry forbids. Where it makes a site's atoms differ, the largest is given. An NQR line leaves out the hyperfine field of that order, which would split it.", "The remaining notes are on the crystal's structure and ground state.", "r²SCAN can make the volume of a compound of divalent Eu 5% too small.", "r²SCAN puts europium's filled 4f states too high, so the real gap may be much wider than r²SCAN's.", "The ground state's two gaps alone don't show whether spin–orbit coupling has inverted the bands.", "With spin–orbit coupling a gap in r²SCAN+rVV10 is usually too narrow, unless the bands are inverted, so it needn't be nearer the real one than the gap without.", "r²SCAN+rVV10 can choose the wrong magnetic order, or give one to a crystal that really has none."], "caution": "The crystal's structure or ground state is in some doubt; see the notes after the results.", "structure": {"origin_choice": 2, "cell": {"a": 5.545, "c": 8.737}, "sites": [["Rb", "2c", 0.25, 0.25, 0.3675], ["Eu", "2a", 0.75, 0.25, 0], ["Bi", "2c", 0.25, 0.25, 0.7919]], "relaxed_in": "r²SCAN+rVV10", "starting_structure": "a calculated one, made by putting other elements into a structure from the Materials Project or the Crystallography Open Database and relaxing it with the learned potential PET-OMat"}, "values": {"sites": {"Rb": {"Vzz_1e21_V_per_m2": -0.104, "asymmetry": 0.0, "isotope": "87Rb", "quadrupole_coupling_size_MHz": 0.335, "highest_NQR_line_MHz": 0.168}, "Eu": {"Vzz_1e21_V_per_m2": 4.1, "asymmetry": 0.0, "isotope": "151Eu", "quadrupole_coupling_size_MHz": 89.5, "highest_NQR_line_MHz": 26.9}, "Bi": {"Vzz_1e21_V_per_m2": 12.1, "asymmetry": 0.0, "Vzz_axis": "along c (towards a neighbouring Rb)", "isotope": "209Bi", "quadrupole_coupling_size_MHz": 123, "highest_NQR_line_MHz": 20.5}}}, "ground_state": {"method": "r²SCAN+rVV10", "program": "dft", "energy_above_hull_meV_per_atom": 15, "magnetic_order": "ferromagnetic", "kind_of_order_is_decided_in_this_method": false}, "notes_on_the_results": {"notes": ["By Löwdin's projections, Bi's p orbital along the axis of Vzz holds 1.37 electrons, and the two across it 1.41 each on average. These counts move charge from anions to cations, so they compare only between sites with like neighbours, and to about 0.03 electron. In our tests an imbalance of under 0.2 electron followed the gradient poorly.", "The remaining notes are on the crystal's structure and ground state.", "The magnetic order is undecided, since the lowest states are too close to rank with confidence.", "The gap depends on the order: in r²SCAN+rVV10 and on the same k-points, another state, with opposed spins and no net moment, has a gap that is 0.06 eV wider."]}, "run_times": {"this_property": ["r²SCAN+rVV10 single point with electric field gradients (6 atoms, 200 k-points, spin-polarised, 800 eV cutoff): 5.8 min on 4 vCPUs (Intel Xeon).", "r²SCAN+rVV10 single point (6 atoms, 200 k-points, spin-polarised): 96 s on 4 vCPUs (Intel Xeon).", "Together these used 29 vCPU-minutes."]}}